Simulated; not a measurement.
{"step": "cyclo[CH2CHCHCHCHCH]* → C6H6* + H*", "abbreviations": {"C6H6": "benzene, C6H6"}, "face": "Rh(111)", "about": "Part of a network of reactions for the thermal atomic layer deposition of Rh on itself. The slab was cut from the crystal at rev-vdW-DF2's lattice (a = 3.811 Å), and is 6.6 Å thick, with its lowest 50% of atoms held. In rev-vdW-DF2's tests of this slab with Cl, CO and an adatom, a finer k-mesh than the energies' moved an energy of adsorption by up to 0.01 eV (0.6%), a wider cell (where the site was the same) by 0.04 eV (2.1%), and more held layers by 0.06 eV (3.0%), where the percentages are of those energies' mean size. The clean slab has no moment in rev-vdW-DF2, but r²SCAN+rVV10 has a magnetic state that is 3 meV an atom lower, which isn't used.", "method": "Plane-wave PAW DFT in our DFT code. rev-vdW-DF2 made the structures and vibrations, from starts that learned potentials proposed, and r²SCAN+rVV10, optB88-vdW and RPBE are single points on those structures. optB88-vdW is close kin to rev-vdW-DF2, so their agreement shows little, and RPBE has no dispersion, so it binds large fragments too weakly. A star marks what is adsorbed. Each fragment is alone in its cell on a clean face, where a film that grows is crowded and rough. Energies are electronic, with no zero-point energy unless they say so. The slab is Rh64, with its lowest 32 atoms held, in a cell of 1.01 nm² by 22.5 Å, with a dipole correction. Its k-mesh is 2×2 shifted for structures and 3×3 shifted for energies, which are extrapolated from a Gaussian smearing of 0.2 eV. Each energy had a search for lower electronic states. rev-vdW-DF2's also tested for a magnet, and the other methods have spin only where it found one. Wavenumbers are with the slab held still, so by the reduced mass the stretch of a bond to one of its atoms is too low, by up to about half where that atom is much the lighter. Reactants and products are each at their lowest found, and apart, from runs that aren't among those timed here. Atoms count as bonded within 1.22 times the sum of their covalent radii plus 0.1 Å, and hollows of different stacking aren't told apart.", "search": "The learned potential PET-MAD began 18 scans and 40 guesses with the bonds half made, and refined the lowest, which it also tried at 24 other places. Another learned potential climbed from 32 copies of the lowest tops. DFT tried 1 of the lowest paths, and a lower one may exist. Moves between sites and conformers are taken to be faster than the step. One calculator jumped between all these structures, which is the likely cause of any warning on its trajectory's energy.", "known_errors": ["Against 15 barriers of small molecules on Ru, Rh, Ir and NiAl, derived from measurements (three are those of functionals that match molecular beams, one of them RPBE), the mean absolute error was 0.41 eV (46% of the mean size) in rev-vdW-DF2, 0.50 (55%) in r²SCAN+rVV10, 0.35 (39%) in optB88-vdW and 0.16 (18%) in RPBE. On average rev-vdW-DF2 put the 7 from the gas 0.56 eV (77%) too low, the 5 splittings on the surface 0.29 eV (31%) too low and the 3 recombinations 0.28 eV (22%) too high. In rev-vdW-DF2, 29 differences between them of over 0.2 eV (0.87 on average) were 58% off, and 86% had the right sign. So rev-vdW-DF2 missed our pass mark (0.2 eV and 25%, with differences under 50% off and 85% right in sign). RPBE met it. Trends between faces are barely tested. No measured case had a halogen, a precursor or a large ligand, or was on Mo or a silicide.", "A random 162 steps were searched again on PET-MAD alone, about three times as hard and from another seed. In rev-vdW-DF2 its top was over 0.1 eV lower (about 14% of a typical barrier) in 24, and that much higher in 11. Only 10 of the lower ones were converged saddles that lead to the products, and those were at most 0.5 eV lower.", "As a test of the program alone, VASP made r²SCAN+rVV10 single points on the same structures for 1099 steps of smaller fragments without spin. Its barriers differed from our DFT code's by a mean 0.004 eV (0.6% of their mean size), and by at most 0.03."], "outcome": "The top is a saddle that was converged on DFT's forces, with a negative curvature along its mode. DFT relaxations from its two sides gave the structures before and after it. Those could stop at 0.05 eV/Å, so either may be a shelf and no true minimum.", "top_above_the_reactants_eV": {"rev-vdW-DF2": 0.34, "r²SCAN+rVV10": 0.33, "optB88-vdW": 0.43, "RPBE": 0.44, "range": "0.11 eV, 29% of their mean size (0.10 eV without RPBE)"}, "reaction_energy_eV": {"rev-vdW-DF2": -0.6, "r²SCAN+rVV10": -0.66, "optB88-vdW": -0.53, "RPBE": -0.47, "range": "0.19 eV, 34% of their mean size (0.13 eV without RPBE)", "signs": "agree"}, "rates": {"about": "By transition-state theory, at kT/h over the highest in free energy of the top and the two sides, with no tunnelling, diffusion or count of equivalent paths. Where two fragments meet, a constant is per site, and is to be multiplied by both coverages. The adsorbate's atoms vibrate harmonically on a rigid slab, with imaginary modes and those under 50 cm⁻¹ raised to that, which understates the entropy of what is loosely bound.", "°C": [200, 300, 400], "forward": {"rev-vdW-DF2_zero_point_change_to_the_top_eV": -0.13, "rev-vdW-DF2_prefactor_over_the_top_at_300_°C_per_s": "5.3e+12", "log10_rate_constant_per_s": {"rev-vdW-DF2": [10.4, 10.8, 11.2], "r²SCAN+rVV10": [10.4, 10.9, 11.2], "optB88-vdW": [9.5, 10.1, 10.5], "RPBE": [9.3, 10.0, 10.4], "range": [1.1, 0.9, 0.8], "range_without_RPBE": [0.9, 0.8, 0.7]}}, "backward": {"rev-vdW-DF2_zero_point_change_to_the_top_eV": 0.0, "rev-vdW-DF2_prefactor_over_the_top_at_300_°C_per_s": "1.0e+13", "log10_rate_constant_per_s": {"rev-vdW-DF2": [2.9, 4.7, 6.0], "r²SCAN+rVV10": [2.4, 4.3, 5.6], "optB88-vdW": [2.8, 4.6, 5.9], "RPBE": [3.2, 5.0, 6.2], "range": [0.8, 0.7, 0.6], "range_without_RPBE": [0.5, 0.4, 0.4]}}}, "in_rev-vdW-DF2": {"apart": {"cyclo[CH2CHCHCHCHCH]*": "C to 1 Rh (×5)", "C6H6*": "C to 1 Rh (×6)", "H*": "H to 3 Rh"}, "along_the_path": {"before": {"eV_against_the_top_on_the_structures_mesh": -0.35, "parting_C7–H8_Å": 1.12, "bonded": "C to 1 Rh (×5)"}, "top": {"eV_against_the_top_on_the_structures_mesh": 0.0, "parting_C7–H8_Å": 1.51, "bonded": "C to 1 Rh (×6); H to 1 Rh"}, "after": {"eV_against_the_top_on_the_structures_mesh": -0.92, "parting_C7–H8_Å": 2.79, "bonded": "C to 1 Rh (×6); H to 3 Rh"}}, "at_the_top": {"bonds_to_the_slab_Å": {"C1–Rh(s)": [2.17], "C3–Rh(s)": [2.19], "C5–Rh(s)": [2.15], "C7–Rh(s)": [2.31], "H8–Rh(s)": [1.61], "C10–Rh(s)": [2.15], "C12–Rh(s)": [2.19]}, "own_bonds_Å": {"C1–C3": 1.46, "C3–C5": 1.44, "C5–C7": 1.48, "C7–C10": 1.48, "C1–C12": 1.46, "C10–C12": 1.44}, "bader_charge_e": -0.09, "bader_charges_e": {"C1": -0.07, "C3": -0.07, "C5": -0.07, "C7": -0.05, "C10": -0.07, "C12": -0.07}, "work_function_eV": {"clean": 5.43, "with_it": 4.28}, "d_band_centre_of_the_bonded_atoms_when_clean_eV": -1.77, "largest_move_of_a_slab_atom_Å": 0.15, "wavenumbers_cm-1": "865i 127 128 134 329 335 366 419 481 503 541 546 632 764 817 827 840 869 909 910 925 972 1067 1093 1119 1126 1278 1294 1351 1365 1365 1412 1972 2894 3010 3029 3031 3040 3040", "structure_Å": "C1 0.00 0.00 2.14; H2 0.83 -0.48 2.68; C3 -1.29 -0.69 2.16; H4 -1.29 -1.74 2.48; C5 -2.54 0.02 2.17; H6 -3.42 -0.53 2.52; C7 -2.60 1.49 2.28; H8 -3.79 2.18 1.67; H9 -3.15 1.82 3.18; C10 -1.29 2.19 2.17; H11 -1.26 3.22 2.52; C12 -0.05 1.46 2.16; H13 0.85 1.99 2.48; Rh(s) 0.67 -0.39 0.12; Rh(s) -2.06 -0.46 0.13; Rh(s) -3.36 1.94 0.14; Rh(s) -0.64 2.01 0.13"}}, "run_times": ["a search for a fragment's poses with the learned potential PET-MAD (77 atoms): 649 s on 16 vCPUs (AMD EPYC).", "a search for a step's saddles with the learned potential PET-MAD (77 atoms): 669 s on 16 vCPUs (AMD EPYC).", "rev-vdW-DF2 search for a saddle and its ends in our DFT code, with the learned potential PET-MAD choosing the steps (77 atoms): 341 s on 16 vCPUs (AMD EPYC).", "rev-vdW-DF2 relaxation of a slab in our DFT code (64 atoms): 27 s on 16 vCPUs (AMD EPYC).", "rev-vdW-DF2 single point on a slab in our DFT code, with a search for lower electronic states, 3 runs (64 to 77 atoms): 21 to 401 s each on 16 vCPUs (AMD EPYC).", "r²SCAN+rVV10 single point on a slab in our DFT code, with a search for lower electronic states, 2 runs (64 to 77 atoms): 103 to 154 s each on 16 vCPUs (AMD EPYC).", "optB88-vdW single point on a slab in our DFT code, with a search for lower electronic states, 2 runs (64 to 77 atoms): 43 to 71 s each on 16 vCPUs (AMD EPYC).", "RPBE single point on a slab in our DFT code, with a search for lower electronic states, 2 runs (64 to 77 atoms): 26 to 51 s each on 16 vCPUs (AMD EPYC).", "searches for saddles and their ends with a learned potential, and not DFT (77 atoms): 12 s on one shared H100.", "rev-vdW-DF2 force constants of an adsorbate by finite differences in our DFT code, 3 runs (77 atoms): 446 to 653 s each on 16 vCPUs (AMD EPYC, Intel Xeon)."]}